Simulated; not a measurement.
{"formula": "Rb2PbP4O12", "space_group": "I-4", "property": "electric field gradients and quadrupole couplings", "method": {"name": "r²SCAN", "program": "dft", "known_error": "In our tests on 74 crystals, 83 quadrupole couplings of various elements lay typically 10% from the measured ones, and within 25% four times in five, though small ones can be far off."}, "notes": ["The gradients are for atoms at rest. Vzz is the tensor's principal value of largest size. A coupling is the size of eQVzz/h, for the isotope's tabulated quadrupole moment Q (Stone, IAEA, INDC(NDS)-0833, 2021). A site's number counts its element's sites in the structure's order.", "Spin–orbit coupling is left out, which can move the gradients at and beside Pb. In our tests it moved some heavy elements' by next to nothing, and Bi's in Bi₂Se₃ by over half.", "We haven't compared a gradient at Pb with measurement, so the known error doesn't cover it.", "The remaining notes are on the crystal's structure and ground state.", "The gap in r²SCAN is typically 20 to 30% too narrow, by our tests.", "With spin–orbit coupling a gap in r²SCAN is usually too narrow, so it needn't be nearer the real one than the gap without."], "values": {"sites": {"Rb": {"Vzz_1e21_V_per_m2": -5.14, "asymmetry": 0.25, "Vzz_axis": "at right angles to c", "isotope": "87Rb", "quadrupole_coupling_size_MHz": 16.6, "highest_NQR_line_MHz": 8.38}, "Pb": {"Vzz_1e21_V_per_m2": -1.94, "asymmetry": 0.0}, "P": {"Vzz_1e21_V_per_m2": -8.04, "asymmetry": 0.61}, "O1": {"Vzz_1e21_V_per_m2": 12.9, "asymmetry": 0.43, "isotope": "17O", "quadrupole_coupling_size_MHz": 7.99, "highest_NQR_line_MHz": 2.32}, "O2": {"Vzz_1e21_V_per_m2": 7.78, "asymmetry": 0.21, "isotope": "17O", "quadrupole_coupling_size_MHz": 4.82, "highest_NQR_line_MHz": 1.43}, "O3": {"Vzz_1e21_V_per_m2": 8.36, "asymmetry": 0.13, "isotope": "17O", "quadrupole_coupling_size_MHz": 5.17, "highest_NQR_line_MHz": 1.55}}}, "structure": {"cell": {"a": 7.595, "c": 10.4}, "sites": [["Rb", "4e", 0, 0, 0.1732], ["Pb", "2c", 0, 0.5, 0.25], ["P", "8g", 0.1574, 0.2147, 0.5314], ["O", "8g", 0.0502, 0.8079, 0.5637], ["O", "8g", 0.1224, 0.6891, 0.0438], ["O", "8g", 0.1879, 0.7522, 0.3428]], "relaxed_in": "r²SCAN", "starting_structure": "a guess, made by putting other elements into another crystal's structure, and relaxing or resizing it with learned potentials"}, "ground_state": {"method": "r²SCAN", "program": "dft", "energy_above_hull_meV_per_atom": 0, "magnetic_order": "none"}, "run_times": {"this_property": ["r²SCAN single point with electric field gradients (19 atoms, 5×5×5 k-mesh): 34 s on 4 vCPUs (Intel Xeon)."]}}